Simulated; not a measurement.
{"formula": "Cs2Sc2NpS6", "space_group": "C2/m", "property": "band gap", "method": {"name": "HSE06, without phonons or spin–orbit coupling", "program": "dft", "known_error": "We have no test on such magnets, and in our tests on four magnetic dioxides of actinides HSE06 missed the measured gap by 0.3 eV on average."}, "notes": ["Whether the gap is direct is judged in the zone of the magnetic cell, which is twice as large as the crystal's primitive cell and folds its bands.", "Spin–orbit coupling, which is left out, splits a partly filled f shell, and may change this gap markedly.", "The remaining notes are on the crystal's structure and ground state.", "A partly filled 5f shell has several states in r²SCAN, and a calculation can end in one that is up to 0.1 eV per atom above the lowest, with another gap and another ranking of the magnetic orders.", "The ground state's moments on neptunium are the spins alone, without the orbital moments that spin–orbit coupling brings. The real moments on neptunium, and their order, may be quite different, or they may vanish.", "r²SCAN puts the filled 5f levels of neptunium too high and the empty ones too low, so the real gap may be much wider than r²SCAN's.", "r²SCAN+rVV10 can choose the wrong magnetic order, or give one to a crystal that really has none."], "caution": "The crystal's structure or ground state is in some doubt; see the notes after the results.", "structure": {"cell": {"a": 6.658, "b": 11.584, "c": 8.44, "beta": 105.23}, "sites": [["Cs", "4g", 0, 0.1664, 0], ["Sc", "4h", 0, 0.3334, 0.5], ["Np", "2c", 0, 0, 0.5], ["S", "4i", 0.2855, 0, 0.3254], ["S", "8j", 0.2288, 0.1711, 0.6737]], "relaxed_in": "r²SCAN+rVV10", "starting_structure": "a calculated one from the Alexandria database"}, "values": {"band_gap_eV": 2.92, "gap_type": "indirect", "least_direct_gap_eV": 3.01, "band_gap_with_spin_orbit_eV": null}, "ground_state": {"method": "r²SCAN+rVV10", "program": "dft", "energy_above_hull_meV_per_atom": 0, "band_gap_eV": 1.44, "band_gap_with_spin_orbit_eV": 1.28, "magnetic_order": "antiferromagnetic", "kind_of_order_is_decided_in_this_method": false}, "notes_on_the_results": {"notes": ["HSE06 with spin–orbit coupling isn't set up here for magnets. The change that the coupling makes in r²SCAN+rVV10 would leave a gap of 2.76 eV, but what it does to this partly filled shell there needn't hold in HSE06.", "The remaining notes are on the crystal's structure and ground state.", "The magnetic order is undecided, since the orders that were compared may have ended in different structures or states."]}, "run_times": {"this_property": ["HSE06 single point with band energies, 2 runs (22 atoms, 12 k-points, bands at 6 k-points, spin-polarised): 12 to 19 min each on 32 vCPUs (Intel Xeon).", "PBEsol+U single point, 2 runs (22 atoms, 6 k-points, spin-polarised): 13 s to 1.8 min each on 4 vCPUs (AMD EPYC).", "PBEsol+U search for the lowest filling of the orbitals (22 atoms, 6 k-points, spin-polarised, light settings): 3.3 min on 4 vCPUs (Intel Xeon).", "Together these used 17 vCPU-hours."]}}